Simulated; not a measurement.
{"formula": "Sr2Mg6Ag3", "space_group": "P-62m", "property": "optical response and colour of a metal", "method": {"name": "r²SCAN", "program": "dft", "known_error": "In our tests on 21 metals, its reflectance near 633 nm missed the measured one by 4 percentage points in the median, but by 19 to 28 in copper, TiN and AuAl₂, and in an earlier test by 38 in VN."}, "notes": ["The spectrum is that of independent particles, without local fields or spin–orbit coupling. The free electrons' damping isn't calculated, but taken as 0.1 eV. The transitions between bands are smeared by 0.1 eV, and their lifetimes, which would smooth peaks and dips, are left out.", "A reflectance is a flat surface's at normal incidence, and the colour is that of its mirror reflection in daylight. They and ε are means over polarisations. The film is free-standing and has that mean ε, and the sunlight is AM1.5G. The sphere is far smaller than the wavelength, and a value for a range is a mean over photon energy.", "r²SCAN puts the filled d bands of Ag too high, so any transitions from them begin too low, in a true metal by some tenths of an eV.", "The lowest plasmon is taken as the first energy at which ε₁ rises through zero with an ε₂ under 2, or under 5 if that zero is sharp. The strongest peak of energy loss can lie far higher. Over 8 eV ε₁ often grazes zero, so the plasmon can be many eV wide, and another zero could have counted. Its energy hasn't been tested against measurement."], "structure": {"cell": {"a": 8.561, "c": 4.535}, "sites": [["Sr", "2c", "1/3", "2/3", 0], ["Mg", "3f", 0.2035, 0, 0], ["Mg", "3g", 0.7141, 0, 0.5], ["Ag", "3g", 0.3843, 0, 0.5]], "relaxed_in": "r²SCAN", "starting_structure": "a calculated one from the Alexandria database"}, "values": {"unscreened_plasma_energy_of_free_electrons_eV": 5.14, "least_unscreened_plasma_energy_over_polarisations_eV": 4.78, "polarisation_of_plasmon_and_onset": "along c", "lowest_plasmon_eV": 8.73, "interband_onset_eV": null, "reflectance_percent": {"450 nm": 74, "550 nm": 81, "633 nm": 83, "650 nm": 83}, "permittivity_at_633_nm": {"ε1": -16, "ε2": 7.2}, "interband_ε2": {"0.5 eV": 77, "0.75 eV": 51, "1 eV": 36, "1.25 eV": 19, "1.5 eV": 14, "2 eV": 6.4, "3 eV": 3.0, "5 eV": 1.6}, "plasmonic_quality_−ε1/ε2_at_633_nm": 2.3, "colour_CIELAB": {"L*": 92, "a*": 0, "b*": 4, "C*": 4}, "sunlight_absorbed_by_an_opaque_piece_percent": 18, "daylight_through_a_10_nm_film_percent": 43, "width_of_hyperbolic_range_eV": 0.0, "absorption_of_a_small_sphere_in_water_um2_per_um3": {"400 to 700 nm": 24, "700 to 1350 nm": 2.4}, "mean_interband_ε2_from_800_to_2500_nm": 35}, "ground_state": {"method": "r²SCAN", "program": "dft", "energy_above_hull_meV_per_atom": 93, "magnetic_order": "none"}, "notes_on_the_results": {"notes": ["The free electrons' plasma energy is 5.14 eV (4.8 across c and 5.8 along c). The plasmon is given for light polarised along c, where the crystal conducts best. With the transitions between bands, the lowest plasmon lies at 8.73 eV, where that polarisation's ε₁ rises through zero and ε₂, with the free electrons' part, is 0.79.", "Up to 8 eV, the mean ε₂ of the transitions between bands has a local peak of 2.4 at 5.6 eV. For light polarised along c, the ε₂ of the transitions between bands is already over 1 at 0.3 eV, the lowest energy that is looked at, so no onset is given. A clear window, in which it stays under 1 just above the plasmon, is looked for only where the plasmon lies under 5 eV.", "At 633 nm, depending on the polarisation, it reflects 82% across c and 87% along c, a contrast of 5 points.", "Between 0.5 and 5 eV, a small sphere of it in water absorbs with its most prominent peak at 4.08 eV, where its cross-section for each volume is 186 μm² per μm³ and ε is −2.8 + 1.7i. The sphere's plasmon needs ε₁ near −3.5 and a small ε₂."]}, "run_times": {"this_property": ["r²SCAN single point with independent-particle optics (11 atoms, 250 k-points, 162 bands, k·p interpolation between the k-points): 2.5 min on 4 vCPUs (Intel Xeon)."]}}